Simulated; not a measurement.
{"formula": "Ca2Pt2Zn", "space_group": "C2/c", "property": "plasma frequency and Fermi velocity", "method": {"name": "r²SCAN", "program": "The DFT code and BoltzTraP2 26.3.1", "known_error": "In our tests on 28 metals, its plasma frequencies missed the measured ones by 13% in the median and were mostly too high, most of all in the magnets Fe and FeSn, at 1.7 and 2.6 times the measured."}, "notes": ["BoltzTraP2 interpolated the bands from 774 irreducible k-points. The sums over the Fermi surface are at 300 K, without spin–orbit coupling. The plasma frequency is Drude's, unscreened. All electrons are taken to have one mean free path λ, which isn't calculated. Correlations that make electrons heavier are left out."], "caution": "The crystal's structure or ground state is in some doubt; see the notes after the results.", "values": {"plasma_frequency_eV": 3.31, "rms_fermi_velocity_1e5_m_per_s": 5.15, "resistivity_times_mean_free_path_1e-16_ohm_m2": 24.7, "lowest_plasma_frequency_eV": 2.67, "highest_plasma_frequency_eV": 4.05, "resistivity_times_mean_free_path_along_best_axis_1e-16_ohm_m2": 17.3, "resistivity_times_mean_free_path_along_worst_axis_1e-16_ohm_m2": 35.3}, "structure": {"cell": {"a": 9.855, "b": 5.582, "c": 7.882, "beta": 103.63}, "sites": [["Ca", "8f", 0.1495, 0.1392, 0.1489], ["Pt", "8f", 0.132, 0.3623, 0.5077], ["Zn", "4e", 0, 0.6195, 0.25]], "relaxed_in": "r²SCAN", "starting_structure": "a calculated one from the Alexandria database"}, "ground_state": {"method": "r²SCAN", "program": "dft", "energy_above_hull_meV_per_atom": 8, "magnetic_order": "none"}, "notes_on_the_results": {"notes": ["The plasma frequency is 4.05 eV at 5° from [10−1], 3.06 along b and 2.67 at 8° from [101], with a root mean square of 3.31. On their own k-mesh, these sums have 0.33 states per eV and atom at the Fermi level.", "The resistivity times λ is 17.3 × 10⁻¹⁶ Ω m² at 6° from [10−1], 28.3 along b and 35.3 at 7° from [101], with a harmonic mean of 24.7.", "The remaining notes are on the crystal's structure and ground state.", "The crystal lies 8 meV per atom above another structure of this formula, one built by analogy with a form of Ca₂MgPt₂, in space group Immm."]}, "run_times": {"this_property": ["r²SCAN single point with band energies, 5 runs (10 atoms, 200 k-points): from 12 s (bands at 115 k-points) to 26 s (bands at 320 k-points) on 16 vCPUs (AMD EPYC), summing to 98 s.", "BoltzTraP2, band interpolation and Boltzmann transport, 3 runs (10 atoms, 5 bands): from 5 s (115 irreducible k-points) to 5 s (774 irreducible k-points) on 4 vCPUs (AMD EPYC), summing to 15 s.", "Together these used 27 vCPU-minutes."]}}